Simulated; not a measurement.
{"formula": "Y2Fe3CoSi4", "space_group": "P-4m2", "property": "Bader charges", "method": {"name": "r²SCAN, with Bader's analysis of the density", "program": "our DFT code", "known_error": "In our tests on over 100 crystals, our DFT code's and VASP's mean charges of an element differed by 0.01 e in the median, and by about 0.3 e at most, in perchlorates, where our DFT code's match a calculation with all the electrons."}, "notes": ["Sites are numbered by element in the order of the structure's list, and are given only where an element's atoms differ by 0.05 e or more.", "A Bader charge is not an oxidation state: in a salt it's usually smaller, and in an alloy it also counts how the atoms share the space.", "Our own script averages the atoms' charges, and gives any maximum of the density on a bond between two like atoms of a non-metal or metalloid to those atoms.", "Electrons between the atoms, as in an electride, count as an atom's unless the density has a maximum there.", "The remaining notes are on the crystal's structure and ground state.", "r²SCAN puts the magnetic metals Cr, Fe and Co too low in energy beside many of their compounds, so one that has been made can seem unstable, most of all where that element is among its competing phases.", "r²SCAN can give a metal moments that are too large, or that the real one lacks, and can choose the wrong order."], "caution": "The crystal's structure or ground state is in some doubt; see the notes after the results.", "structure": {"cell": {"a": 3.9, "c": 9.944}, "sites": [["Y", "2g", 0, 0.5, 0.262], ["Fe", "1a", 0, 0, 0], ["Fe", "1b", 0.5, 0.5, 0], ["Fe", "1c", 0.5, 0.5, 0.5], ["Co", "1d", 0, 0, 0.5], ["Si", "2g", 0, 0.5, 0.6133], ["Si", "2g", 0, 0.5, 0.8621]], "relaxed_in": "r²SCAN", "starting_structure": "a guess, made by putting other elements into another crystal's structure, and relaxing or resizing it with learned potentials"}, "values": {"mean_charges_e": {"Y": 1.71, "Fe": -0.16, "Co": -0.69, "Si": -0.56}, "charges_of_unlike_sites_e": {"Fe1": 0.03, "Fe2": 0.0, "Fe3": -0.52, "Si1": -0.23, "Si2": -0.88}, "mean_basin_volumes_Å3": {"Y": 14.3, "Fe": 13.6, "Co": 13.9, "Si": 17.0}}, "ground_state": {"method": "r²SCAN", "program": "our DFT code", "energy_above_hull_meV_per_atom": 23, "magnetic_order": "ferrimagnetic", "kind_of_order_is_decided_in_this_method": false}, "notes_on_the_results": {"notes": ["The remaining notes are on the crystal's structure and ground state.", "The magnetic order is undecided, since the lowest states are too close to rank with confidence."]}, "run_times": {"this_property": ["Our DFT code, r²SCAN single point with Bader charges (10 atoms, 588 k-points, spin-polarised): 2.4 min on 4 vCPUs (AMD EPYC)."]}}